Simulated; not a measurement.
{"formula": "CaBiVO5", "space_group": "Pbca", "property": "surface energy and band edges", "of": {"face": "(0 0 1)", "termination": "O, with O at 0.82 Å beneath it as cut"}, "method": {"name": "r²SCAN on a slab, with HSE06 for the band edges that are marked so", "program": "dft", "known_error": "In our tests on ten faces, ionisation energies were on average 0.4 eV off in HSE06 and 0.8 in r²SCAN, and up to 1.1 and 1.7 too low (MgO), and seven faces' affinities 0.3 and 0.4 eV off on average, and up to 0.9 and 1.2; the surface energy is untested."}, "notes": ["The band edges are the crystal's own, and leave out the face's states in the gap.", "The cut isn't flat, but goes round some atoms.", "The cut breaks 9.4 Ca–O (2.41 to 2.44 Å) and 4.7 Bi–O (2.33 Å) bonds per nm², for the two new faces together.", "The slab is bare and stoichiometric. A learned potential (PET-OMat) chose its cut and starting positions, from which r²SCAN relaxed it, with its middle held. A reconstruction may have been missed.", "The remaining notes are on the crystal's structure and ground state.", "With spin–orbit coupling a gap in r²SCAN is usually too narrow, so it needn't be nearer the real one than the gap without."], "caution": "The crystal's structure or ground state is in some doubt; see the notes after the results.", "structure": {"cell": {"a": 5.442, "b": 15.605, "c": 11.184}, "sites": [["Ca", "8c", 0.0059, 0.0527, 0.1408], ["Bi", "8c", 0.044, 0.7326, 0.1526], ["V", "8c", 0.0125, 0.0979, 0.5964], ["O", "8c", 0.0544, 0.1944, 0.6737], ["O", "8c", 0.1246, 0.5237, 0.8172], ["O", "8c", 0.1707, 0.623, 0.0254], ["O", "8c", 0.2057, 0.5669, 0.5476], ["O", "8c", 0.2445, 0.1555, 0.2682]], "relaxed_in": "r²SCAN", "starting_structure": "a measured one from the Crystallography Open Database", "slab": {"atoms": 128, "thickness_A": 22.4, "surface_cell": {"a": 5.44, "b": 15.6, "gamma": 90.0}}}, "values": {"surface_energy_J_per_m2": 0.76, "ionisation_energy_eV": 7.15, "electron_affinity_eV": 3.52, "ionisation_energy_hse06_eV": 7.71, "electron_affinity_hse06_eV": 3.08, "gap_at_face_eV": 3.34, "filled_surface_states_above_valence_top_eV": 0.29, "tensile_surface_stress_averaged_over_directions_N_per_m": 0.1, "outer_atoms_move_out_from_slab_middle_A": {"O": -0.73}}, "ground_state": {"method": "r²SCAN", "program": "dft", "energy_above_hull_meV_per_atom": 0, "magnetic_order": "none"}, "notes_on_the_results": {"notes": ["The values leave out spin–orbit coupling, which takes the crystal's gap from 3.63 to 3.47 eV, and can move both band edges.", "The remaining notes are on the crystal's structure and ground state.", "Learned potentials relaxed some other structures of this formula and put them higher, and DFT didn't calculate them, so one may still be lower.", "The ground state's band edges weren't searched for again with spin–orbit coupling, so its gap with that may be too wide.", "Without spin–orbit coupling, a wide gap in r²SCAN of an oxide of Bi is typically within about 10% of the measured edge of absorption."]}, "run_times": {"this_property": ["The learned potential PET-OMat, first guess at the structure, which DFT may not use (64 atoms): 13 s on 4 vCPUs (AMD EPYC).", "The learned potential PET-OMat, screening and relaxations of candidate slabs, 4 runs: from 4.3 min (at most 128 atoms, 1 face) to 20 min (at most 128 atoms, 7 faces) on 16 vCPUs, summing to 47 min.", "r²SCAN relaxation in a fixed cell, 10 runs (cell with vacuum): from 28 s (64 atoms, 6 k-points, 7 steps) to 9.5 min (192 atoms, 3 k-points, 8 steps) on 16 vCPUs, summing to 25 min.", "r²SCAN single point, 18 runs: from 11 s (64 atoms, 3 k-points, cell with vacuum) to 4.8 min (192 atoms, 8 k-points, cell with vacuum) on 16 vCPUs, summing to 22 min.", "r²SCAN single point with band energies, 5 runs (8 k-points, cell with vacuum): from 85 s (128 atoms, bands at 18 k-points) to 11 min (192 atoms, bands at 13 k-points) on 16 vCPUs, summing to 24 min.", "r²SCAN single point with band energies, 2 runs (64 atoms, bands at 1 k-point): 29 s (6 k-points) and 37 s (8 k-points) on 4 vCPUs (Intel Xeon).", "HSE06 single point with band energies (64 atoms, 6 k-points, bands at 2 k-points): 48 s on 32 vCPUs (Intel Xeon).", "HSE06 single point, 5 runs (cell with vacuum): from 1.9 min (64 atoms, 6 k-points) to 12 min (128 atoms, 3 k-points) on 16 vCPUs, summing to 29 min.", "Together these used 40 vCPU-hours.", "These runs were for 5 cuts of its faces together."]}}